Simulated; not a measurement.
{"formula": "Mn5AuCl12", "space_group": "C2/m", "property": "electric field gradients and quadrupole couplings", "method": {"name": "r²SCAN+U+rVV10 (U = 1.7 eV on Mn)", "program": "dft", "known_error": "These runs use the DFT code's usual PAW data, as the ground state did."}, "notes": ["The gradients are for atoms at rest. Vzz is the tensor's principal value of largest size. A coupling is the size of eQVzz/h, for the isotope's tabulated quadrupole moment Q (Stone, IAEA, INDC(NDS)-0833, 2021). A site's number counts its element's sites in the structure's order.", "Spin–orbit coupling is left out, which can move the gradients at and beside Au. In our tests it moved some heavy elements' by next to nothing, and Bi's in Bi₂Se₃ by over half.", "The gradients are those of the magnetic state, whose order, uneven filling of the orbitals or slight distortion can give a site a gradient or an asymmetry that the structure's symmetry forbids. Where it makes a site's atoms differ, the largest is given. An NQR line leaves out the hyperfine field of that order, which would split it.", "The remaining notes are on the crystal's structure and ground state.", "r²SCAN+U+rVV10 can choose the wrong magnetic order, or give one to a crystal that really has none."], "caution": "Some of these results are doubtful; see the notes after them.", "values": {"sites": {"Au": {"Vzz_1e21_V_per_m2": 18.4, "asymmetry": 0.01, "Vzz_axis": "towards a neighbouring Cl", "isotope": "197Au", "quadrupole_coupling_size_MHz": 244, "highest_NQR_line_MHz": 122}, "Mn1": {"Vzz_1e21_V_per_m2": 1.07, "asymmetry": 0.32, "isotope": "55Mn", "quadrupole_coupling_size_MHz": 8.56, "highest_NQR_line_MHz": 2.52}, "Mn2": {"Vzz_1e21_V_per_m2": -2.28, "asymmetry": 0.26, "isotope": "55Mn", "quadrupole_coupling_size_MHz": 18.2, "highest_NQR_line_MHz": 5.39}, "Mn3": {"Vzz_1e21_V_per_m2": 1.11, "asymmetry": 0.45, "isotope": "55Mn", "quadrupole_coupling_size_MHz": 8.83, "highest_NQR_line_MHz": 2.55}, "Cl1": {"Vzz_1e21_V_per_m2": -2.41, "asymmetry": 0.16, "isotope": "35Cl", "quadrupole_coupling_size_MHz": 4.77, "highest_NQR_line_MHz": 2.39}, "Cl2": {"Vzz_1e21_V_per_m2": 13.8, "asymmetry": 0.21, "isotope": "35Cl", "quadrupole_coupling_size_MHz": 27.2, "highest_NQR_line_MHz": 13.7}, "Cl3": {"Vzz_1e21_V_per_m2": -2.54, "asymmetry": 0.16, "isotope": "35Cl", "quadrupole_coupling_size_MHz": 5.02, "highest_NQR_line_MHz": 2.52}, "Cl4": {"Vzz_1e21_V_per_m2": -2.37, "asymmetry": 0.81, "isotope": "35Cl", "quadrupole_coupling_size_MHz": 4.68, "highest_NQR_line_MHz": 2.58}}}, "structure": {"cell": {"a": 6.348, "b": 11.232, "c": 11.864, "beta": 101.36}, "sites": [["Au", "2a", 0, 0, 0], ["Mn", "2d", 0, 0.5, 0.5], ["Mn", "4g", 0, 0.3259, 0], ["Mn", "4h", 0, 0.1674, 0.5], ["Cl", "4i", 0.21, 0, 0.6193], ["Cl", "4i", 0.3609, 0, 0.1135], ["Cl", "8j", 0.2098, 0.3338, 0.619], ["Cl", "8j", 0.1371, 0.1763, 0.8734]], "relaxed_in": "r²SCAN+U+rVV10 (U = 1.7 eV on Mn)", "starting_structure": "a guess, made by putting other elements into a known structure and scaling its cell"}, "ground_state": {"method": "r²SCAN+U+rVV10", "program": "dft", "energy_above_hull_meV_per_atom": 36, "magnetic_order": "antiferromagnetic"}, "notes_on_the_results": {"notes": ["By Löwdin's projections in the DFT code, Au's d orbitals hold 9.51 electrons, and dxy + dx²−y² − (dxz + dyz)/2 − dz² is +0.45, with z along the axis of Vzz. These counts move charge from anions to cations, so they compare only between sites with like neighbours, and to about 0.03 electron. A positive imbalance makes Vzz more positive, but uneven p orbitals, which aren't counted, often outweigh it.", "The gradient at Au is less sure than the known error says. Those of linear gold(I) were 11 to 38% too small, and those of square-planar gold(III) up to 1.9 mm/s off, most of all where the measured one is near zero.", "Where the asymmetry is near 1, Vzz's sign and axis say little.", "The remaining notes are on the crystal's structure and ground state.", "The crystal has moments on Au, which has no U, and in our tests on such compounds the gap in r²SCAN+U+rVV10 was typically a third of HSE06's."]}, "run_times": {"this_property": ["r²SCAN+U+rVV10 single point with electric field gradients (36 atoms, 48 k-points, spin-polarised): 41 s on 16 vCPUs (Intel Xeon).", "r²SCAN+U+rVV10 single point (36 atoms, 48 k-points, spin-polarised): 1.9 min on 16 vCPUs (Intel Xeon).", "Together these used 41 vCPU-minutes."]}}